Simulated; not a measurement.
{"formula": "LaCoZnGa2", "space_group": "P4/mmm", "property": "relaxed structure and formation energy", "method": {"name": "r²SCAN", "program": "dft", "known_error": "On magnetic metals in our tests, it missed measured formation enthalpies by 0.08 eV per atom and volumes by 2% on average. Its competing phases and elements may have used any of our builds. Put on one zero, their energies agreed within 0.13 meV per atom in nine of ten, but about one magnetic run in fifty ended in another state."}, "notes": ["A learned potential took the relaxation's first steps, and DFT finished it. No distortion of lower symmetry was looked for, except any that an order of spins or orbitals brings, so the crystal may be unstable against one.", "The hull is built from a list of measured and predicted phases of these elements, in the same method. Most of those were relaxed by a learned potential and then loosely by DFT, which in a few left the potential's cell as it was.", "In our tests the cohesive energies of 22 transition metals missed by 0.4 eV per atom on average, and a compound carries its elements' errors in proportion.", "The states at the Fermi level are averaged over about 0.1 eV.", "Our list of phases has no other structure of this formula, so none was compared.", "r²SCAN puts the magnetic metals Cr, Fe and Co too low in energy beside many of their compounds, so one that has been made can seem unstable, most of all where that element is among its competing phases. In our tests, the formation energies of CoSb, Co₂P, Zr₂Co, HfCo₂, FeGe, FeSi and Cr₃Si lay about 0.1 to 0.2 eV per atom above measured ones, but those of Pt's alloys with Cr or Fe (CrPt₃, FePt, FePt₃ and Fe₃Pt) lay about as far below."], "caution": "Some of these results are doubtful; see the notes after them.", "values": {"formation_energy_eV_per_atom": -0.414, "energy_above_hull_meV_per_atom": 127, "cohesive_energy_eV_per_atom": 3.58, "band_gap_eV": 0.0, "states_at_fermi_level_per_eV_per_atom": 0.16, "unenhanced_sommerfeld_coefficient_mJ_per_K2_per_mol_of_atoms": 0.37, "density_g_per_cm3": 6.97, "volume_Å3_per_atom": 19.19, "magnetic_order": "antiferromagnetic", "kind_of_order_is_decided_in_this_method": true, "net_moment_μB_per_formula_unit": 0.0, "dimensions_of_bonding": 3, "is_polar": false, "nearest_neighbours_Å": {"Co–Ga": 2.28, "Co–Zn": 2.31, "La–Zn": 3.22}, "neighbours": {"La": "4 Zn at 3.22 Å and 8 Ga at 3.25 Å [cuboctahedron]", "Co": "4 Ga at 2.28 Å and 2 Zn at 2.31 Å", "Zn": "2 Co at 2.31 Å (180° apart) and 4 La at 3.22 Å", "Ga": "2 Co at 2.28 Å (180° apart), 4 Ga at 3.22 Å, 4 La at 3.25 Å and 4 Zn at 3.25 Å"}, "shortest_distances_of_other_pairs_Å": {"La–Co": 3.96}, "lowest_mixture_of_other_formulas": [{"formula": "LaZn2Ga2", "space_group": "I4/mmm", "share_of_atoms": 0.5, "formation_energy_eV_per_atom": -0.59, "structure_is_from": "Alexandria"}, {"formula": "LaGa2", "space_group": "P6/mmm", "share_of_atoms": 0.3, "formation_energy_eV_per_atom": -0.819, "structure_is_from": "the Materials Project"}, {"formula": "Co", "share_of_atoms": 0.2}], "energy_above_that_mixture_meV_per_atom": 127}, "structure": {"cell": {"a": 4.554, "c": 4.626}, "sites": [["La", "1a", 0, 0, 0], ["Co", "1d", 0.5, 0.5, 0.5], ["Zn", "1c", 0.5, 0.5, 0], ["Ga", "2e", 0, 0.5, 0.5]], "relaxed_in": "r²SCAN", "before_relaxation": {"source": "a calculated one from the Alexandria database", "space_group": "P4/mmm", "cell": {"a": 4.574, "c": 4.661}, "sites": [["La", "1a", 0, 0, 0], ["Co", "1d", 0.5, 0.5, 0.5], ["Zn", "1c", 0.5, 0.5, 0], ["Ga", "2e", 0, 0.5, 0.5]]}}, "notes_on_the_results": {"notes": ["The formation energy is relative to double hcp La, ferromagnetic fcc Co (lower in r²SCAN than its usual form), hcp Zn and α-Ga.", "Only some starts reach its moments, and DFT often gives such a metal moments that the real one lacks, so this one's may not be real.", "It has no gap, as the valence and conduction bands overlap, by at least 0.38 eV."]}, "run_times": {"relaxation_and_ground_state": ["The learned potential PET-OMat, first guess at the structure, which DFT may not use (5 atoms): 10 s on 4 vCPUs (AMD EPYC).", "r²SCAN single point, 15 runs: from 5 s (5 atoms, 320 k-points, light settings) to 24 s (10 atoms, 192 k-points, spin-polarised, light settings) on 4 vCPUs, summing to 3.0 min.", "r²SCAN single point (10 atoms, 486 k-points, spin-polarised): 9 s on 16 vCPUs (AMD EPYC).", "r²SCAN relaxation, 2 runs (5 atoms, 392 k-points, 5 steps): 13 to 18 s each on 4 vCPUs (Intel Xeon).", "r²SCAN relaxation (10 atoms, 192 k-points, spin-polarised, 5 steps): 17 s on 16 vCPUs (AMD EPYC).", "r²SCAN single point with band energies, 3 runs (10 atoms, 486 k-points, spin-polarised): from 9 s (bands at 6 k-points) to 40 s (bands at 364 k-points) on 16 vCPUs (AMD EPYC), summing to 71 s.", "Together these used 41 vCPU-minutes."]}}